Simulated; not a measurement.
{"formula": "SrTiO3", "space_group": "Pm-3m", "property": "a dopant's or impurity's charge states, levels and formation energy", "of": {"defect": "Cl on O's site"}, "series": ["Guests on O's site in SrTiO3 (Pm-3m)", "Cl on O's site in different crystals"], "results": {"r²SCAN": {"method": {"name": "r²SCAN supercell at one k-point, searched from several starting structures in PBEsol, corrected for its size, and set against HSE06's band edges, with the energies of the states that are stable or nearly so from a larger supercell of 130 atoms", "program": "VASP 6.6.1 for the supercells and the alignment of the band edges, and our DFT code for the host's permittivities, gap in HSE06 and competing phases, with our own scripts for the search, the relaxations and the size correction", "known_error": "As it's run here, 16 levels of single donors were 0.12 eV from measured ones on average, or 39% of their mean depth. It gave no value for 4 more, which may be the harder ones. The tests of the method as it's run here weren't blind: the calculation, and our rules for which values count, were refined after results on those cases had been seen, though nothing was fitted to them. With earlier builds and no larger supercell, a blind test missed our pass mark on 20 donors, whose depths were 0.15 eV from measured ones on average (75% of the mean depth). Formation energies were checked only for 8 interstitial 3d metals in Si, and were 0.43 eV (16%) from measured ones on average, and mostly too low.", "formation_energies": "They are VASP's, all lowered by 0.17 eV, which is our DFT code's difference from it on single points at a charge of +1, each with its own elements. That is because VASP's PAW files here are lighter."}, "values": {"host_band_gap_in_HSE06_eV": 3.33, "stable_charges": [1, 0], "further_charges_may_be_stable": true, "transition_levels": [{"charges": "+1/0", "rests_on": "a hydrogen-like model with r²SCAN's band mass", "above_valence_band_eV": 3.33, "below_conduction_band_eV": 0.0, "kind": "shallow donor"}], "formation_energy_with_fermi_level_at_valence_band_top_eV": {"+1": -0.99, "0": 2.34}, "formation_energy_with_fermi_level_in_mid_gap_eV": 0.68, "growth_for_these_energies": {"favours_the_defect": "most", "chemical_potentials_from_elements_at_0_K_eV": {"Cl": -3.13, "O": -4.68}, "in_equilibrium_with": ["solid TiO from the Materials Project", "solid SrCl₂ from the Materials Project"]}}, "bader_charges": {"method": "Bader's partition of r²SCAN's density in our DFT code, on VASP's structures and spins, in units of e. They are usually much smaller than formal charges.", "by_the_cell's_charge": {"+1": {"guest": -0.73, "atom_that_it_replaces": -1.32, "nearest_neighbours": [{"element": "Sr", "count": 4, "mean_charge": 1.62, "in_the_perfect_crystal": 1.63}, {"element": "Ti", "count": 2, "mean_charge": 2.28, "in_the_perfect_crystal": 2.34}, {"element": "O", "count": 1, "mean_charge": -1.3, "in_the_perfect_crystal": -1.32}]}}}, "second_code": {"method": "Our DFT code repeated the stable states in r²SCAN as single points on VASP's structures and spins, with its own PAW files and its own energies of the elements. It then searched each for a lower electronic state, with the spin free and the atoms held. The structures, the band edges, any change in a larger supercell and any hydrogen-like estimate are taken from the first calculation, so those aren't checked.", "formation_energy_from_the_elements_in_mid_gap": {"VASP_eV": 2.41, "dft_eV": 2.23, "difference_as_percent": -7.2}, "search_by_charge": {"+1": "It found no state more than 0.05 eV lower."}}}, "HSE06": {"method": {"name": "HSE06 supercell at one k-point, with the atoms relaxed from where r²SCAN left them after a search in PBEsol, and corrected for its size, with r²SCAN's changes of energy in a larger supercell of 130 atoms", "program": "Our DFT code, after the semilocal runs in VASP 6.6.1, with our own scripts for the search, the relaxations and the size correction", "known_error": "As it's run here, 19 levels of single donors were 0.10 eV from measured ones on average, or 32% of their mean depth. It gave no value for 1 more, which may be the harder ones. The tests of the method as it's run here weren't blind: the calculation, and our rules for which values count, were refined after results on those cases had been seen, though nothing was fitted to them. With an earlier build of VASP, no larger supercell and the atoms held, a blind test missed our pass mark on 20 donors, whose depths were 0.13 eV from measured ones on average (59% of the mean depth)."}, "values": {"host_band_gap_eV": 3.33, "stable_charges": [1, 0], "further_charges_may_be_stable": true, "transition_levels": [{"charges": "+1/0", "rests_on": "a hydrogen-like model with r²SCAN's band mass", "above_valence_band_eV": 3.33, "below_conduction_band_eV": 0.0, "kind": "shallow donor"}]}}, "DD-RSH-CAM": {"method": {"name": "DD-RSH-CAM supercell at one k-point, with the atoms relaxed from where r²SCAN left them after a search in PBEsol, and corrected for its size, with r²SCAN's changes of energy in a larger supercell of 130 atoms", "program": "Our DFT code, after the semilocal runs in VASP 6.6.1, with our own scripts for the search, the relaxations and the size correction", "known_error": "As it's run here, 20 levels of single donors were 0.15 eV from measured ones on average, or 50% of their mean depth, and mostly too deep. The tests of the method as it's run here weren't blind: the calculation, and our rules for which values count, were refined after results on those cases had been seen, though nothing was fitted to them. With an earlier build of VASP, no larger supercell and the atoms held, a blind test missed our pass mark on 17 donors, whose depths were 0.19 eV from measured ones on average (79% of the mean depth)."}, "values": {"host_band_gap_eV": 4.27, "stable_charges": [1, 0], "further_charges_may_be_stable": true, "transition_levels": [{"charges": "+1/0", "rests_on": "a hydrogen-like model with r²SCAN's band mass", "above_valence_band_eV": 4.27, "below_conduction_band_eV": 0.0, "kind": "shallow donor"}]}}}, "agreement": "The functionals r²SCAN, HSE06 and DD-RSH-CAM agree that this defect can turn positive (a donor level), and that it is stable at a charge of +1 and 0. A level counts here however deep it is, and needn't dope the crystal. Further charges may be stable in each. The one level that can be compared is (+1/0): r²SCAN, HSE06 and DD-RSH-CAM make it shallow by the same hydrogen-like model, and differ by under 1% of the gap. These results aren't independent: the hybrids start from r²SCAN's structures and spins, or from each other's, and try no other charge, and r²SCAN takes HSE06's band edges.", "formation_energy_from_the_elements_in_mid_gap": {"about": "The guest comes from its element at 0 K, and any atom that it replaces returns to its own, so no compound limits their chemical potentials. The Fermi level is in the middle of HSE06's gap, and each method has its own lowest charge there. The elements have r²SCAN's structures and magnetic orders in each method, but for weak moments and moves worth under 0.05 eV, and any change that r²SCAN found in a larger supercell is added in each. Unless it's noted otherwise, the r²SCAN and rev-vdW-DF2 values are VASP's, shifted by our DFT code's difference from it on single points in r²SCAN. The HSE06 value comes from the same code and supercells as its levels, with no dispersion forces. The rev-vdW-DF2 value comes from single points in VASP on r²SCAN's structures and spins, at each charge within 0.5 eV of the lowest in r²SCAN. HSE06's and rev-vdW-DF2's formation energies haven't been checked against measurements.", "r²SCAN": {"program": "VASP, shifted towards our DFT code", "charge": 1, "energy_eV": 2.23}, "HSE06": {"program": "our DFT code", "charge": 1, "energy_eV": 2.1, "by_charge_with_fermi_level_at_valence_band_top_eV": {"+1": 0.43}}, "rev-vdW-DF2": {"program": "VASP, shifted towards our DFT code", "charge": 1, "energy_eV": 2.19}, "agreement": {"on_the_sign": "they agree", "spread_eV": 0.13, "spread_as_percent_of_the_mean_size": 6}}, "explaining_quantities": {"about": "These are for the first supercell, and the charges that came out stable, except those whose energy is only an estimate. Each functional relaxes from the last one's structure, and stops once it's predicted to gain under 8 meV more (16 in r²SCAN, after its first step), so distances may be a few hundredths of an Å off its own minimum, or still the last one's. One k-point can split bonds that should be equal, by as much as 6% for a soft centre in a narrow gap, and so a splitting of that size doesn't show a real distortion. A guest's move off its site may be false too. Orbitals are Kohn–Sham ones at the supercell's one k-point, which misses the band edges, and count from that functional's own valence-band top with no correction for the cell's charge, so they aren't transition levels. The nearest atoms needn't all be bonded.", "host_band_edges_on_r²SCAN's_structure_with_the_mean_potentials_aligned": {"r²SCAN": {"valence_band_top_eV": 0.0, "conduction_band_bottom_eV": 2.24}, "HSE06": {"valence_band_top_eV": -0.7, "conduction_band_bottom_eV": 2.63}}, "r²SCAN": {"moments_and_shares": "within VASP's atomic spheres", "nearest_atoms_of_the_replaced_atom_Å": {"Ti": [1.95, 1.95]}, "by_charge": {"+1": {"no_atom_moved_in_this_functional": true, "nearest_atoms_Å": {"Ti": [2.32, 2.32], "Sr": [2.76, 2.78], "O": [2.8, 2.83, 2.85, 2.87, 2.87, 2.88]}, "guest_off_its_site_Å": 0.34, "largest_move_of_a_host_atom_Å": 0.37, "the_cell's_moment_μB": 0, "highest_filled_orbital": {"eV": -0.31, "percent_on_the_guest": 0}, "lowest_empty_orbital": {"eV": 2.57, "percent_on_the_guest": 0}}}}, "HSE06": {"moments_and_shares": "Hirshfeld's and Voronoi's, in our DFT code", "nearest_atoms_of_the_replaced_atom_Å": {"Ti": [1.95, 1.95]}, "by_charge": {"+1": {"nearest_atoms_Å": {"Ti": [2.32, 2.32], "Sr": [2.78, 2.81], "O": [2.81, 2.83, 2.85, 2.86, 2.87, 2.88, 2.9]}, "guest_off_its_site_Å": 0.29, "largest_move_of_a_host_atom_Å": 0.35, "the_cell's_moment_μB": 0, "highest_filled_orbital": {"eV": -0.27, "percent_on_the_guest": 0}, "lowest_empty_orbital": {"eV": 3.74, "percent_on_the_guest": 0}}}}, "DD-RSH-CAM": {"moments_and_shares": "Hirshfeld's and Voronoi's, in our DFT code", "nearest_atoms_of_the_replaced_atom_Å": {"Ti": [1.95, 1.95]}, "by_charge": {"+1": {"nearest_atoms_Å": {"Ti": [2.32, 2.32], "Sr": [2.8, 2.82], "O": [2.81, 2.83, 2.85, 2.87, 2.87, 2.88]}, "guest_off_its_site_Å": 0.26, "largest_move_of_a_host_atom_Å": 0.35, "the_cell's_moment_μB": 0, "highest_filled_orbital": {"eV": -0.26, "percent_on_the_guest": 0}, "lowest_empty_orbital": {"eV": 4.69, "percent_on_the_guest": 0}}}}}, "structure": {"host": {"relaxed_in": "r²SCAN", "relaxed_by": "our DFT code", "cell": {"a": 3.907}, "sites": [["Sr", "1a", 0, 0, 0], ["Ti", "1b", 0.5, 0.5, 0.5], ["O", "3c", 0, 0.5, 0.5]], "starting_structure": "a measured one from the Crystallography Open Database"}, "defect_in_r²SCAN": {"supercell_vectors_Å": [[3.907, 7.813, 3.907], [3.907, 3.907, -7.813], [-3.907, 7.813, -3.907]], "the_16_nearest_atoms_from_the_guest_by_charge_Å": {"+1": [["Ti", 2.29, -0.34, 0.06], ["Ti", -2.29, -0.37, 0.04], ["Sr", 0.0, 1.78, -2.1], ["Sr", 0.04, 1.75, 2.16], ["O", -2.31, 1.6, 0.04], ["O", 2.33, 1.6, 0.04], ["O", -2.11, -0.34, -1.89], ["O", 2.05, -0.31, 1.98], ["O", 2.13, -0.36, -1.89], ["O", -2.06, -0.35, 1.98], ["O", 1.81, -2.26, 0.06], ["O", -1.81, -2.26, 0.04], ["Sr", -0.03, -2.32, -1.92], ["Sr", 0.02, -2.31, 2.01], ["O", 0.01, 3.32, 0.05], ["O", 0.0, -0.46, -3.74]]}}}, "notes": {"on all the methods": ["The perfect crystal gains by a distortion that a defect or a carrier set off in another calculation, so it is probably unstable at 0 K. These numbers count from the undistorted form, and a state whose cell has taken up that distortion comes out too low.", "Charges from +1 to −1 were calculated, in a supercell of 60 atoms whose images lie 9.6 Å apart. There, at one mean-value k-point, away from Γ, VASP relaxed twelve defect structures with PBEsol, and then, with r²SCAN, the best at each charge that the defect held. A relaxation stops, often at its first step in the second functional, once it is predicted to gain under 4 meV more in the first or 8 meV in the second (16 after its first step), and that gain is counted. One that runs out of steps may have up to 50 meV left. The size correction (after Kumagai and Oba) uses a static permittivity taken as over 200. In our DFT code's perturbation theory with r²SCAN a polar vibration is imaginary, at 91i cm⁻¹, so the crystal has no static permittivity of its own, and that vibration is taken as real and very soft. Of the structures in PBEsol, 4 began from random distortions, at a charge of +1. Where PBEsol left other forms near the best there, the lowest few were relaxed in r²SCAN too. That stage found no clearly lower state that is counted.", "At a charge of −1 the extra electrons spread widely from each of the search's usual starting structures that settled in PBEsol, whose conduction band lies too low. So two distorted starting structures were relaxed again at a k-point where that band lies 0.10 eV higher. None gave a settled structure with those electrons localised in the gap. A DX centre isn't ruled out.", "Only the nearest neighbours are listed, so longer bonds may be left out.", "Every value leaves out spin–orbit coupling, which in r²SCAN narrows the host's gap by 0.02 eV (1%).", "The host was relaxed with its symmetry kept. On a coarser k-mesh that both codes took, VASP's gap with the supercell's PAW files differs from our DFT code's in HSE06 by −0.077 eV (−2.3%), and in DD-RSH-CAM by −0.089 eV (−2.1%). The conduction-band bottom is set by our DFT code's gap, so depths below it from VASP's cells would change by as much against VASP's own.", "DD-RSH-CAM's share of exact exchange comes from the electronic permittivity in r²SCAN, and wasn't made self-consistent. Fitted to the screening in the random-phase approximation on r²SCAN's bands, its inverse range is 1.43 Å⁻¹.", "The search can still miss a lower structure. In 91 settled defects of a random sample, twelve further random starting structures at each charge that they held lowered the least energy at some Fermi level by over 0.1 eV in 11, in r²SCAN's first supercell. The median of those falls was 0.4 eV (17% of the gap), and the largest 1.9 eV. Counting unstable charges too, 27 of 424 states fell by over 0.1 eV. This record's values include no such further random structures.", "To scale any error here, 0.1 eV is 3% of this crystal's gap in HSE06. The tests and other runs of ours that the methods' notes cite mostly used earlier builds of the programs."], "on r²SCAN": ["Aligned by the mean electrostatic potential, HSE06's valence-band top lies 0.70 eV below r²SCAN's, and its conduction-band bottom 0.39 eV above r²SCAN's, whose gap is 2.24 eV with the supercell's settings. Unless it is said below, a deep level stays put while those edges move, so its depth changes by that edge's shift.", "With r²SCAN, VASP also relaxed the states that are stable or nearly so in a larger supercell, of 130 atoms whose images lie 12.4 Å apart, and corrected them likewise. That changed their energies by −0.16 eV at +1. The results include those changes, while the structures are the first cell's. Any other charge takes the change of the nearest one that was repeated. Counting from the valence-band top, the first cell alone gave (+1/0) shallow, under 0.01 eV from the conduction-band bottom by a hydrogen-like model. A still larger cell might move the formation energy by up to as much again, either way.", "The level (+1/0) is shallow: no deeper state of its electron was found by a search that began in PBEsol, and a hydrogen-like model with a calculated band mass of 0.89 free-electron masses binds it by under 0.01 eV.", "At a charge of +1, it has 2 Ti at 2.32 Å, 4 Sr at 2.76 to 3.07 Å and 1 O at 2.80 Å, where O had 2 Ti at 1.95 Å, 4 Sr at 2.76 Å and 1 O at 2.76 Å, and lies 0.3 Å off the site.", "Cl₂ and O₂ are taken as no richer than at 1000 K and 1 bar, and all else is at 0 K. With the Fermi level less than 0.99 eV above the valence-band top its energy is below zero, so it would form until it had pushed the Fermi level back.", "The supercell's shape and volume were held, and the strain around this Cl reaches its images, so the formation energies may be too high or too low.", "In such a compound of Ti, HSE06's gap may be too wide as well as too narrow, and the levels' depths err with it. The edges' error also passes into the formation energies of charged states, and of those with a shallow or localised carrier.", "The chemical potentials rest on energies at 0 K in r²SCAN, by our DFT code, of the elements, the host and any competing phases, each relaxed within its symmetry and searched for lower magnetic states in small cells. Those phases were picked from lists of known and predicted crystals by earlier calculations and learned potentials' estimates, so one may have been missed. Unmeasured cells that seem to be only the host with a little of the guest weren't counted.", "The formation energy depends only on the difference between the two chemical potentials, and other pairs may give the same."], "on HSE06": ["Our DFT code then relaxed the perfect cell and two of the defect's structures in HSE06, on the same lattice. The perfect cell's atoms hardly moved. The valence-band top is the perfect cell's highest level, moved by HSE06's step from its k-point to the true top, and the gap of 3.3 eV is HSE06's by our DFT code.", "At each structure's end our DFT code searched for a lower electronic state, with the net spin free. The atoms were held in that search, so it can miss a state that is lower only once they have moved. For the states that count it found none more than 0.03 eV lower.", "With r²SCAN, VASP also relaxed the states that are stable or nearly so in a larger supercell, of 130 atoms whose images lie 12.4 Å apart, and corrected them likewise. That changed their energies by −0.16 eV at +1. HSE06 wasn't run in that cell, and its energies at those charges are given the same changes. Any other charge takes the change of the nearest one that was repeated.", "As the Fermi level rises through the gap, the defect's charge goes from +1 to 0. (+1/0) is shallow: no deeper state of its electron was found, and a hydrogen-like model with a calculated band mass of 0.89 free-electron masses binds it by under 0.01 eV. No negative state was found to be stable in the gap.", "Counting from the valence-band top, the study from r²SCAN's energies, in the same gap, has (+1/0) shallow, under 0.01 eV from the conduction-band bottom by a hydrogen-like model.", "At a charge of +1, it has 2 Ti at 2.32 Å, 4 Sr at 2.78 to 3.04 Å and 1 O at 2.81 Å, where O had 2 Ti at 1.95 Å, 4 Sr at 2.76 Å and 1 O at 2.76 Å, and lies 0.3 Å off the site.", "In HSE06 some of the charge is in a band at a charge of 0, so that state is left out.", "The defect's own relaxation in HSE06 gained 0.06 eV at +1.", "These further numbers aren't settled. A state at a charge of 0 isn't counted, since some of the charge is in a band. If it is counted, then by HSE06's own states, at +1 and 0, (+1/0) lies 0.22 eV inside the conduction band. The energy of so spread an electron depends on the cell. At its one k-point, the perfect crystal's lowest empty level lies 0.43 eV above the conduction-band bottom, and the electron gains up to 0.18 eV by exchange with itself.", "A shallow level's depth isn't the hybrid's own, since the model takes the mass and permittivity that the study in r²SCAN used. In such a compound of Ti, HSE06's gap may be too wide as well as too narrow, and the levels' depths err with it."], "on DD-RSH-CAM": ["Our DFT code then relaxed the perfect cell and two of the defect's structures in DD-RSH-CAM, on the same lattice. The perfect cell's atoms hardly moved. The valence-band top is the perfect cell's highest level, moved by DD-RSH-CAM's step from its k-point to the true top, and the gap of 4.3 eV is DD-RSH-CAM's by our DFT code. DD-RSH-CAM's share of exact exchange falls from 100% at short range to 18% at long range, which is the inverse of the crystal's electronic permittivity, and is half way between at 0.3 Å. Where a band edge is made of d levels whose shell isn't full, DD-RSH-CAM's gap can be far too wide: by 1 to 3 eV in the monoxides from MnO to NiO (Liu et al., 2020, J. Phys.: Condens. Matter 32, 015502). In our tests it is 0.7 eV too wide in TiO₂, whose shell is empty, and in LiCoO₂, whose cobalt has no moment, it is 6.5 eV where HSE06 gives 4.2.", "At each structure's end our DFT code searched for a lower electronic state, with the net spin free. The atoms were held in that search, so it can miss a state that is lower only once they have moved. For the states that count it found none more than 0.03 eV lower.", "With r²SCAN, VASP also relaxed the states that are stable or nearly so in a larger supercell, of 130 atoms whose images lie 12.4 Å apart, and corrected them likewise. That changed their energies by −0.16 eV at +1. DD-RSH-CAM wasn't run in that cell, and its energies at those charges are given the same changes. Any other charge takes the change of the nearest one that was repeated.", "As the Fermi level rises through the gap, the defect's charge goes from +1 to 0. (+1/0) is shallow: no deeper state of its electron was found, and a hydrogen-like model with a calculated band mass of 0.89 free-electron masses binds it by under 0.01 eV. No negative state was found to be stable in the gap.", "Counting from the valence-band top, the study from r²SCAN's energies, in HSE06's gap of 3.3 eV, has (+1/0) shallow, under 0.01 eV from the conduction-band bottom by a hydrogen-like model.", "At a charge of +1, it has 2 Ti at 2.32 Å, 4 Sr at 2.80 to 3.03 Å and 1 O at 2.81 Å, where O had 2 Ti at 1.95 Å, 4 Sr at 2.76 Å and 1 O at 2.76 Å, and lies 0.3 Å off the site.", "In DD-RSH-CAM some of the charge is in a band at a charge of 0, so that state is left out.", "The defect's own relaxation in DD-RSH-CAM gained 0.11 eV at +1.", "These further numbers aren't settled. A state at a charge of 0 isn't counted, since some of the charge is in a band. If it is counted, then by DD-RSH-CAM's own states, at +1 and 0, (+1/0) lies 0.01 eV below the conduction-band bottom. The energy of so spread an electron depends on the cell. At its one k-point, the perfect crystal's lowest empty level lies 0.44 eV above the conduction-band bottom, and the electron gains up to 0.36 eV by exchange with itself.", "A shallow level's depth isn't the hybrid's own, since the model takes the mass and permittivity that the study in r²SCAN used."]}, "run_times": ["HSE06 single point, with a search for lower states, in our DFT code (60 atoms): 207 s on 8 vCPUs (AMD EPYC).", "HSE06 relaxation, with a search for lower states, in our DFT code, 3 runs (60 atoms): 83 to 3,214 s each on 8 vCPUs (AMD EPYC, Intel Xeon).", "HSE06 band edges of the host in our DFT code (5 atoms): 6 s on 16 vCPUs (AMD EPYC).", "DD-RSH-CAM single point, with a search for lower states, in our DFT code (60 atoms): 386 s on 8 vCPUs (AMD EPYC).", "DD-RSH-CAM relaxation, with a search for lower states, in our DFT code, 3 runs (60 atoms): 120 to 1,449 s each on 8 vCPUs (AMD EPYC).", "DD-RSH-CAM band edges of the host in our DFT code (5 atoms): 7 s on 16 vCPUs (AMD EPYC).", "HSE06 single point of a reference in our DFT code, 2 runs (2 atoms): 6 to 10 s each on 8 vCPUs (AMD EPYC).", "r²SCAN single point, with a search for lower states, in our DFT code, 2 runs (60 atoms): 34 to 43 s each on 8 vCPUs (AMD EPYC).", "r²SCAN single point of a reference in our DFT code, 2 runs (2 atoms): 4 to 9 s each on 8 vCPUs (AMD EPYC)."]}